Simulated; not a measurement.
{"property": "core-level binding energies and their shifts (XPS)", "surface": "bare Rh(111)", "species": "GeH4 (germane), after a reaction on the surface. It is split into GeH (bonded to the surface's Rh) and 3 × H (bonded to the surface's Rh). Within the adsorbate 3 Ge–H bonds opened.", "structure_from": "r²SCAN+rVV10 in our DFT code relaxed it, after a search with a learned potential. That search was for the whole adsorbate and met this product on the way, so other products may lie lower, and the barrier to it wasn't calculated. In that functional it lies at -3.99 eV from the clean slab and the free adsorbate.", "series": ["Core levels of the products of the adsorption of the hydrides of Ge, As, Se and Br on bare Rh(111), changing the element", "Core levels of the products of the adsorption of the compounds MH4 on bare Rh(111), changing the central atom M", "Core levels of the products of the adsorption of GeH4 on the close-packed faces of bare metals, changing the metal"], "slab": "The slab was cut from the bulk crystal, with 4 atomic layers. The lowest 2 are held at the bulk's places. Here its cell has 64 Rh, Ge and 4 H in all, on 0.99 nm², which makes 1.01 of the added species per nm².", "definition": "A binding energy is the energy that takes one electron out of that atom's core shell, with the other electrons relaxed and the nuclei held, as in the main line of an X-ray photoelectron spectrum (XPS). It counts from the Fermi level. For a shift from a gas, the clean face's work function is added. A shift is this line less the other, so that a positive one is a higher binding energy. Its initial-state part is the change in the depth of the shell's Kohn–Sham level without a hole, and its final-state part is the rest, which is negative where the hole is better screened. Satellites, multiplets and vibrations are left out.", "method": "Plane-wave PAW DFT in VASP 6.6.1, in r²SCAN, RPBE and PBEsol, all on that one structure, with a cutoff of 450 eV, real-space projectors, Gaussian smearing of 0.15 eV, a Γ-centred 3×3 mesh, and the Coulomb kernel cut off across the vacuum. The PAW files are Rh, Ge_d and H. Each energy is the difference of two self-consistent total energies, with and without the hole (ΔSCF). The hole is spherical and has no spin, and the rest of the core is frozen. The runs have no spin. The electron goes to the Fermi level. Our own classical correction, for a charge and its mirror image with the calculated dipole, takes out the repulsion of the hole's periodic images. Ge's 3d shell is in the valence, so a hole in its 3p shell stands in for one in 3d. Charges are Bader's, from critic2, and count the hole's own. They're only a rough guide to a shift, since a hole makes its atom's basin swell, and the border between two atoms of one element moves easily. So a species' gain of Bader electrons overstates what the hole draws from the slab, most of all where its atom is bonded to the surface. A bond here is a distance within about 0.4 Å of the sum of two covalent radii.", "scale": "The calculation gives only differences, so each functional is made to match one measured line of each element, which no shift depends on: Ge 3d5/2 at 36.85 eV in GeH4 gas (our estimate from the unresolved doublet's 36.9 eV in Perry and Jolly, 1973, on a later calibration); Rh 3d5/2 at 307.2 eV from the Fermi level in rhodium (as given by the X-Ray Data Booklet).", "known_errors": "Our lab check was on faces of metals, clean and with atoms or small molecules. r²SCAN missed 19 measured shifts of the substrate's own top atoms by 0.07 eV on average, or 20% of their mean size (RPBE by 0.06 eV and PBEsol by 0.06 eV), and by 0.1 at most, and had the right sign in 15 of the 15 of 0.2 eV or more. It missed 34 binding energies by 0.20 eV on average, or 0.05% (RPBE by 0.26 eV and PBEsol by 0.27 eV), and by 0.7 at most. In a change of those from one species or surface to another it missed by 0.29 eV, or 23% of the changes' mean size. That met our own marks. It had no case like this one, with such a species on this sort of substrate, so these values' errors may be larger. On the molecules by which we chose the PAW files, r²SCAN's shifts differed on average from those of all-electron PySCF, whose whole core relaxes, by 0.04 eV for Ge (1%; 5 molecules; 0.10 eV in the final-state part alone). No all-electron calculation has tested the frozen core of Rh. In tests on Al, Cu or Ru, a line moved by 0.02 eV on average and 0.07 at most with the holes twice as far apart, at the same coverage (6 holes, in PBEsol); by 0.01 eV on average and 0.02 at most with a finer k-mesh (6 holes, in PBEsol); by 0.04 eV on average and 0.14 at most with a cutoff of 600 eV and exact projectors (6 holes, in r²SCAN). At the top of a tall species the holes' distance moved one by 0.11 eV. No thicker slab of a metal was tested. No shift of a surface species from a free molecule was checked against measurements, and such a one also has the error of the face's vacuum level. The lines are for this coverage, and include the field of the species in the other cells. In three PBEsol tests outside metals, a quarter of the coverage moved a line by 0.14 to 0.37 eV, or 14 to 27% of the species' change to the vacuum level. A line also depends on its structure: bonds 0.02 Å shorter moved one molecule's Hf 4f by 0.22 eV.", "substrate": {"about": "Its own lines are of a hole in a supercell of 64 atoms of the bulk crystal, at the slab's calculated lattice. The scales' crystals have lattices of their own, so even a pure metal's line can differ a little from the one that sets its scale.", "binding_energy_eV": {"Rh 3d5/2": {"r²SCAN": 307.22, "RPBE": 307.22, "PBEsol": 307.22}}, "clean_face's_work_function_eV": {"r²SCAN": 5.14, "RPBE": 4.97, "PBEsol": 5.29}, "work_function_with_the_species_in_r²SCAN_eV": 4.89}, "lines": [{"line": "Ge 3d5/2", "atom": "Ge1", "which_is": "Ge in GeH, bonded to H, and to 3 Rh of the surface", "atoms_like_it_with_itself": 1, "bond_lengths_ang": {"H": [1.53], "surface Rh": [2.36, 2.37, 2.37]}, "height_over_the_clean_face's_outermost_heavy_atom_ang": 1.8, "binding_energy_eV": {"r²SCAN": 28.86, "RPBE": 29.02, "PBEsol": 29.02}, "shifts": [{"from": "free GeH4's Ge bonded to 4 H", "eV": {"r²SCAN": -2.85, "RPBE": -2.86, "PBEsol": -2.54}, "initial-state_part_in_r²SCAN_eV": 1.02, "final-state_part_in_r²SCAN_eV": -3.87}], "in_r²SCAN": {"bader_charge_without_and_with_the_hole_e": [0.7, 0.4], "species'_gain_of_bader_electrons_with_the_hole": 1.22, "correction_for_the_hole's_images_already_included_eV": 0.0}}, {"line": "Rh 3d5/2", "atom": "Rh2", "which_is": "surface Rh bonded to H and 9 Rh, and to Ge of the species", "atoms_like_it_with_itself": 3, "bond_lengths_ang": {"H": [1.77], "Rh": "2.68 to 2.75", "species Ge": [2.36]}, "height_over_the_clean_face's_outermost_heavy_atom_ang": 0.1, "binding_energy_eV": {"r²SCAN": 307.04, "RPBE": 307.01, "PBEsol": 306.98}, "shifts": [{"from": "the substrate's own line", "eV": {"r²SCAN": -0.18, "RPBE": -0.21, "PBEsol": -0.24}, "initial-state_part_in_r²SCAN_eV": -0.41, "final-state_part_in_r²SCAN_eV": 0.23}], "in_r²SCAN": {"bader_charge_without_and_with_the_hole_e": [-0.13, -0.22], "correction_for_the_hole's_images_already_included_eV": 0.0}}, {"line": "Rh 3d5/2", "atom": "Rh3", "which_is": "surface Rh bonded to H and 9 Rh", "atoms_like_it_with_itself": 6, "bond_lengths_ang": {"H": [1.88], "Rh": "2.61 to 2.72"}, "height_over_the_clean_face's_outermost_heavy_atom_ang": 0.0, "binding_energy_eV": {"r²SCAN": 306.84, "RPBE": 306.83, "PBEsol": 306.82}, "shifts": [{"from": "the substrate's own line", "eV": {"r²SCAN": -0.38, "RPBE": -0.39, "PBEsol": -0.4}, "initial-state_part_in_r²SCAN_eV": -0.43, "final-state_part_in_r²SCAN_eV": 0.05}], "in_r²SCAN": {"bader_charge_without_and_with_the_hole_e": [0.0, -0.12], "correction_for_the_hole's_images_already_included_eV": 0.0}}], "agreement_of_the_functionals": {"shifts_whose_sign_they_agree_on": 3, "shifts_whose_sign_they_disagree_on": 0, "their_mean_span": "0.13 eV, or 11% of the shifts' mean size"}, "clean_face's_top_atoms'_binding_energies_in_r²SCAN_eV": ["Rh bonded to 9 Rh, 0.0 Å deep: 306.79", "Rh bonded to 12 Rh, 2.2 Å deep: 307.41"], "structure": {"about": "In Å, with z along the outward normal. The atoms with lines are numbered, and the rest of the species and the slab's nearest atoms follow.", "cell_ang": [[10.714, 0.0, 0.0], [-5.357, 9.279, 0.0], [0.0, 0.0, 20.0]], "atoms": ["Ge1 0.00 0.00 0.00", "Rh2 1.38 -0.79 -1.75", "Rh3 2.69 -3.13 -1.83", "H 0.00 0.00 1.53", "H 2.68 -1.54 -0.81", "Rh -1.37 -0.79 -1.76", "Rh 0.00 1.59 -1.76", "Rh 3.99 -5.39 -1.82", "Rh 2.69 -4.64 -4.01", "Rh 1.33 -5.42 -1.86", "Rh 4.02 -2.32 -4.00", "Rh 5.36 -3.09 -1.85", "Rh 1.34 -2.31 -3.99", "Rh 4.05 -0.77 -1.83", "Rh 0.01 -3.13 -1.85", "Rh 2.68 0.00 -3.99", "Rh 2.72 1.56 -1.85", "Rh 0.01 0.00 -3.98", "H 0.00 3.10 -0.82", "H -2.69 -1.55 -0.82"]}, "run_times": ["the ground state of a slab in VASP, in PBEsol and then RPBE and then r²SCAN (69 atoms): 2,269 s on 16 vCPUs (AMD EPYC).", "a core hole of a slab in VASP, in PBEsol and then RPBE and then r²SCAN, 3 runs (69 atoms): 2,154 to 2,843 s each on 16 vCPUs (AMD EPYC)."]}